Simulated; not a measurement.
{"formula": "C7H6ClNO2", "space_group": "P-1", "property": "refractive index and optical absorption", "method": {"name": "r²SCAN+rVV10 by independent particles, moved to HSE06's gap, without excitons, local fields, phonons or spin–orbit coupling", "program": "dft", "known_error": "In our tests on three crystals of molecules or rare-gas atoms the refractive index was 6 to 9% too high, partly because their relaxed cells are denser than the measured ones."}, "notes": ["Local fields, which are strong in a molecule or a molecular ion, would lower the index most along its bonds, and can halve the birefringence, though they hardly changed a carbonate's.", "The onsets rest on HSE06's gap, which is too narrow in such crystals, and leave out excitons, which lower a real edge and so take back much of that error, or reverse it. In our two tests, that gap lay 0.3 and 0.4 eV above the measured edge of absorption.", "Coordinates of k are in the reciprocal axes of the conventional cell.", "The remaining notes are on the crystal's structure and ground state.", "In a crystal of molecules, the gap in r²SCAN+rVV10 was typically 35 to 45% narrower than by G₀W₀ in our tests."], "structure": {"cell": {"a": 3.692, "b": 5.624, "c": 16.972, "alpha": 94.34, "beta": 96.28, "gamma": 101.7}, "sites": [["C", "2i", 0.0129, 0.5042, 0.2639], ["C", "2i", 0.1672, 0.4585, 0.1391], ["C", "2i", 0.1823, 0.8906, 0.3509], ["C", "2i", 0.1905, 0.7497, 0.2742], ["C", "2i", 0.348, 0.7017, 0.1415], ["C", "2i", 0.361, 0.8497, 0.2112], ["C", "2i", 0.3818, 0.267, 0.4294], ["H", "2i", 0.1275, 0.5785, 0.689], ["H", "2i", 0.0979, 0.2689, 0.4405], ["H", "2i", 0.4762, 0.7709, 0.0911], ["H", "2i", 0.5049, 1.0391, 0.2159], ["H", "2i", 0.5331, 0.4486, 0.421], ["H", "2i", 0.478, 0.8064, 0.5211], ["O", "2i", 0.012, 0.8083, 0.4037], ["O", "2i", 0.3802, 0.1194, 0.3558], ["N", "2i", -0.0016, 0.6407, 0.8026], ["Cl", "2i", 0.1569, 0.2625, 0.0543]], "relaxed_in": "r²SCAN+rVV10", "starting_structure": "a measured one from the Crystallography Open Database"}, "values": {"refractive_index_at_long_wavelengths": 1.78, "electronic_permittivity": 3.16, "refractive_index_at_589_nm": 1.82, "refractive_index_at_589_nm_by_polarisation": {"at 30° from a": 1.52, "at 44° from b": 1.85, "at 35° from c": 2.05}, "birefringence_at_long_wavelengths": 0.471, "birefringence_at_589_nm": 0.534, "abbe_number": 23, "onset_of_direct_absorption_at_1_per_μm_eV": 4.62, "onset_above_band_gap_eV": 0.0, "onset_of_direct_absorption_at_10_per_μm_eV": 4.63, "direct_absorption_at_589_nm_per_μm": 0, "efficiency_of_an_ideal_solar_cell_0.5_μm_thick_by_direct_absorption_percent": 0.0}, "ground_state": {"method": "r²SCAN+rVV10", "program": "dft", "energy_above_hull_meV_per_atom": 297, "magnetic_order": "none"}, "notes_on_the_results": {"notes": ["Every transition is moved up by 0.82 eV, which makes the least direct gap 4.62 eV, as in HSE06. That is also its band gap.", "The transition across r²SCAN+rVV10's least direct gap, at the zone-boundary point k = (0, 0.5, 0), is allowed: its Kane energy 2|p|²/m is 1.57 eV, as a mean over polarisations. Several states lie at each end, and the Kane energy is summed over those at one end.", "Some polarisation reaches 1 per μm at 4.62 eV, and at 4.82 eV all of them do, a spread of 0.21 eV. The first polarisation lies at 38° from c and the last at 36° from b, 88° apart.", "Up to 12 eV, the mean ε₂, smoothed by 0.1 eV, has peaks of 3.5 at 4.8 eV, 2.8 at 6.5 eV, 1.3 at 8.8 eV and 2.5 at 11.1 eV.", "The remaining notes are on the crystal's structure and ground state.", "Its volume ends 9% smaller than in the measured structure from which it began. The calculation leaves out thermal and zero-point expansion."]}, "run_times": {"this_property": ["HSE06 single point with band energies (34 atoms, 18 k-points, bands at 7 k-points): 21 s on 16 vCPUs (AMD EPYC).", "r²SCAN+rVV10 single point with independent-particle optics (34 atoms, 56 k-points, 28-point k-mesh for the optics, 141 bands, k·p interpolation between the k-points): 20 s on 16 vCPUs (AMD EPYC).", "r²SCAN+rVV10 single point with independent-particle optics (34 atoms, 56 k-points, 1 k-point for the optics, 52 empty bands): 23 s on 16 vCPUs (AMD EPYC).", "Together these used 17 vCPU-minutes."]}}